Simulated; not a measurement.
{"formula": "Pd6Ag5Au", "space_group": "C2/m", "property": "Bader charges", "method": {"name": "r²SCAN, with Bader's analysis of the density", "program": "our DFT code", "known_error": "In our tests on over 100 crystals, our DFT code's and VASP's mean charges of an element differed by 0.01 e in the median, and by about 0.3 e at most, in perchlorates, where our DFT code's match a calculation with all the electrons."}, "notes": ["Sites are numbered by element in the order of the structure's list, and are given only where an element's atoms differ by 0.05 e or more.", "A Bader charge is not an oxidation state: in a salt it's usually smaller, and in an alloy it also counts how the atoms share the space.", "Our own script averages the atoms' charges, and gives any maximum of the density on a bond between two like atoms of a non-metal or metalloid to those atoms.", "Electrons between the atoms, as in an electride, count as an atom's unless the density has a maximum there.", "The values leave out spin–orbit coupling."], "structure": {"cell": {"a": 4.9, "b": 8.487, "c": 9.375, "beta": 100.11}, "sites": [["Pd", "4i", 0.2512, 0, 0.7505], ["Pd", "8j", 0.2497, 0.3338, 0.7503], ["Ag", "2a", 0, 0, 0], ["Ag", "4g", 0, 0.3329, 0], ["Ag", "4h", 0, 0.1667, 0.5], ["Au", "2d", 0, 0.5, 0.5]], "relaxed_in": "r²SCAN", "starting_structure": "a calculated one from the Alexandria database"}, "values": {"mean_charges_e": {"Pd": -0.09, "Ag": 0.15, "Au": -0.2}, "charges_of_unlike_sites_e": {"Ag1": 0.13, "Ag2": 0.12, "Ag3": 0.2}, "mean_basin_volumes_Å3": {"Pd": 16.2, "Ag": 15.4, "Au": 17.9}}, "ground_state": {"method": "r²SCAN", "program": "our DFT code", "energy_above_hull_meV_per_atom": 1, "magnetic_order": "none"}, "run_times": {"this_property": ["Our DFT code, r²SCAN single point with Bader charges (12 atoms, 500 k-points): 25 s on 16 vCPUs (Intel Xeon)."]}}